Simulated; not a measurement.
{"formula": "GaN", "space_group": "P6_3mc", "property": "point defect", "of": {"defect": "N vacancy"}, "method": {"name": "DD-RSH-CAM supercell at one k-point, with the atoms relaxed from where r²SCAN left them after a search in PBEsol, and corrected for its size, with r²SCAN's changes of energy in a larger supercell of 140 atoms", "program": "VASP 6.6.1, with our DFT code for the band gap and the permittivities, and pydefect 0.10.1 for the correction", "known_error": "Seven anion vacancies' levels were 0.2 eV from measured ones on average; those tests had no larger supercell and no relaxation in the hybrid."}, "notes": ["Charges from +3 to −1 were calculated, in a supercell of 72 atoms whose images lie 9.5 Å apart. There, at one mean-value k-point, away from Γ, VASP relaxed 13 defect structures with PBEsol, and then, with r²SCAN, the best at each charge that the defect held. A relaxation stops, often at its first step in the second functional, once it is predicted to gain under 4 meV more in the first or 8 meV in the second, and that gain is counted. One that runs out of steps may have up to 50 meV left. The size correction (after Kumagai and Oba) uses a static permittivity of 9.6 to 10.6 by axis.", "VASP then relaxed the perfect cell and five of the defect's structures in DD-RSH-CAM, on the same lattice. The perfect cell's atoms hardly moved. The valence-band top is the perfect cell's highest level, moved by r²SCAN's step from its k-point to the true top, and the gap of 3.6 eV is DD-RSH-CAM's by our DFT code. DD-RSH-CAM's share of exact exchange falls from 100% at short range to 18% at long range, which is the inverse of the crystal's electronic permittivity, and is half way between at 0.3 Å.", "The remaining notes are on the crystal's structure and ground state.", "The gap in r²SCAN is typically 20 to 30% too narrow, by our tests."], "values": {"host_band_gap_eV": 3.63, "stable_charges": [3, 1, 0], "further_charges_may_be_stable": true, "transition_levels": [{"charges": "+3/+1", "above_valence_band_eV": 0.89, "below_conduction_band_eV": 2.74}, {"charges": "+1/0", "above_valence_band_eV": 3.58, "below_conduction_band_eV": 0.05}]}, "structure": {"cell": {"a": 3.183, "c": 5.183}, "sites": [["Ga", "2b", "1/3", "2/3", 0], ["N", "2b", "1/3", "2/3", 0.3768]], "relaxed_in": "r²SCAN", "starting_structure": "a calculated one from the Materials Project"}, "ground_state": {"method": "r²SCAN", "program": "our DFT code", "energy_above_hull_meV_per_atom": 0, "magnetic_order": "none"}, "notes_on_the_results": {"notes": ["With r²SCAN, VASP also relaxed the states that are stable or nearly so in a larger supercell, of 140 atoms whose images lie 12.2 Å apart, and corrected them likewise. That changed their energies by −0.22 eV at +3, +0.03 eV at +2, +0.15 eV at +1, +0.12 eV at 0 and +0.01 eV at −1. DD-RSH-CAM wasn't run in that cell, and its energies at those charges are given the same changes.", "As the Fermi level rises through the gap, the defect's charge goes from +3 to +1, then 0. (+3/+1) lies 0.89 eV above the valence-band top and 2.74 eV below the conduction-band bottom. It takes more than one electron at once, but there the charge +2 lies 0.02 eV higher, so near that a negative U isn't shown. (+1/0) lies 3.58 eV above the valence-band top and 0.05 eV below the conduction-band bottom. No negative state was found to be stable in the gap (though the crossing (0/−1) lies only 0.10 eV inside the conduction band).", "Counting from the valence-band top, the study from r²SCAN's energies, in HSE06's gap of 3.2 eV, has (+3/+1) at 0.38 eV; (+1/0) at 2.90 eV; (0/−1) at 3.10 eV. That puts (+3/+1) 2.82 eV, (+1/0) 0.30 eV and (0/−1) 0.10 eV below HSE06's conduction-band bottom.", "At a charge of +3, its 4 nearest Ga (at first 1.95 Å away) move about 0.4 Å outwards. At a charge of +1, its 4 nearest Ga (at first 1.95 Å away) move about 0.05 Å outwards. At a charge of 0, with one unpaired electron and 51% of the atoms' spin on three Ga and one N, its 4 nearest Ga (at first 1.95 Å away) move about 0.05 Å inwards.", "The defect's own relaxation in DD-RSH-CAM gained 0.02 eV at +3, 0.02 eV at +2, 0.01 eV at +1, 0.01 eV at 0 and 0.01 eV at −1.", "The following capture's numbers are only for information, and aren't settled, since one of its two states isn't counted as stable. At a charge of +3 the defect can capture an electron from the conduction-band bottom, which frees 2.72 eV. The atoms then move, by 3.2 amu^½ Å in mass-weighted distance, and give 0.86 eV to phonons, so the emission peaks at 1.86 eV. Of that relaxation, 0.13 eV is the correction for the cell's size, mostly for the ions' polarisation beyond it. The motion and its forces are only those within the cell. By the forces that set off that motion, the phonons' mean energy is 44 meV, and so the Huang–Rhys factor is 20. That makes the band 0.46 eV wide at half its height in the cold, and 0.55 eV at 300 K. The two states' parabolas cross 1.0 eV up, which is the classical barrier to capture without light. Any error in DD-RSH-CAM's gap passes into these energies. This capture is at the level (+3/+2), 0.91 eV above the valence-band top and 2.72 eV below the conduction-band bottom. That isn't among the levels above, since the state at a charge of +2 misses being stable by 0.02 eV where it comes nearest. In that state, with one unpaired electron and 56% of the atoms' spin on three Ga and four N, its 4 nearest Ga (at first 1.95 Å away) move about 0.2 Å outwards."]}, "run_times": {"this_property": ["Our DFT code, r²SCAN DFPT permittivity and Born charges with their ground state (4 atoms, 486 k-points, 486-point k-mesh for the density and further k-points of its own for the field's response): 12 s on 4 vCPUs (Intel Xeon).", "Our DFT code, RPA@r²SCAN dielectric matrix at one q-point with its ground state (4 atoms, 18 k-points, 408 empty bands, 150 eV screening cutoff): 4 s on 4 vCPUs (AMD EPYC).", "Our DFT code, DD-RSH-CAM single point (4 atoms, 245 k-points): 9 s on 16 vCPUs (AMD EPYC).", "Our DFT code, r²SCAN single point (4 atoms, 245 k-points): 5 s on 4 vCPUs (AMD EPYC).", "Our DFT code, HSE06 single point (4 atoms, 245 k-points): 9 s on 16 vCPUs (AMD EPYC).", "Our DFT code, r²SCAN single point with band energies (4 atoms, 486 k-points, bands at 4 k-points): 3 s on 4 vCPUs (AMD EPYC).", "Our DFT code, r²SCAN DFPT Γ-point phonons, permittivity and Born charges with their ground state (4 atoms, 486 k-points, 486-point k-mesh for the density and further k-points of its own for the field's response): 17 s on 4 vCPUs (AMD EPYC).", "pydefect, finite-size charge corrections, 24 runs: 2 to 3 s each on 4 vCPUs (AMD EPYC), summing to 55 s.", "Its runs, timed or not, include those on the perfect crystal, and the semilocal search for the defect's structures."]}}